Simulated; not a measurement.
{"formula": "SrBi2O6", "space_group": "P-31m", "property": "Seebeck coefficient against doping and temperature", "of": {"carriers": "holes"}, "method": {"name": "Boltzmann equation at a constant relaxation time, on HSE06's bands with spin–orbit coupling", "program": "The DFT code and BoltzTraP2 26.3.1", "known_error": "In our only tests with gaps over 1 eV in r²SCAN, on three oxides and TiCoSb, whose gaps reach 2.2 eV, it fell short of all 14 measured coefficients, typically by a third. Our tests had bands that were fitted to HSE06's levels at fewer k-points."}, "notes": ["Each mass is that of one parabolic band with as many holes and the same conductivity or Seebeck coefficient.", "The values without an axis are for grains of all orientations side by side.", "While one sign of carrier conducts, the coefficient depends on how the relaxation time changes with energy, and not on its length. The second set of values has scattering in proportion to the density of states, which in doped crystals missed measurements by more, nearly always falling short, and sometimes had the wrong sign.", "Doping only moves the Fermi level in the static crystal's bands, which is crude at 10²¹ per cm³. Phonon drag and polarons are left out, and whether the crystal can be so doped or so heated isn't calculated.", "The remaining notes are on the crystal's structure and ground state.", "The gap in r²SCAN is typically 20 to 30% too narrow, by our tests."], "caution": "Some of these results are doubtful; see the notes after them.", "values": {"net_doping_per_cm3": [1e+18, 1e+19, 1e+20, 1e+21], "seebeck_coefficient_microvolt_per_K": {"300 K": [829, 631, 433, 237], "600 K": [891, 692, 494, 296], "900 K": [930, 732, 533, 336]}, "seebeck_coefficient_with_scattering_by_density_of_states_microvolt_per_K": {"300 K": [770, 571, 374, 190], "600 K": [864, 665, 467, 272], "900 K": [921, 722, 524, 328]}, "seebeck_coefficient_by_axis_microvolt_per_K": {"a": {"300 K": [839, 640, 442, 245], "600 K": [905, 706, 508, 310], "900 K": [944, 745, 547, 349]}, "c": {"300 K": [820, 622, 424, 228], "600 K": [874, 676, 477, 278], "900 K": [912, 713, 515, 317]}}, "conductivity_over_relaxation_time_1e18_per_ohm_m_s": {"300 K": [0.004, 0.04, 0.4, 3.8], "600 K": [0.0028, 0.028, 0.28, 2.7], "900 K": [0.0022, 0.022, 0.22, 2.2]}, "conductivity_over_relaxation_time_by_axis_1e18_per_ohm_m_s": {"a": {"300 K": [0.0029, 0.029, 0.29, 2.8], "600 K": [0.0023, 0.023, 0.22, 2.2], "900 K": [0.0019, 0.019, 0.19, 1.9]}, "c": {"300 K": [0.0061, 0.061, 0.6, 5.7], "600 K": [0.0039, 0.039, 0.39, 3.7], "900 K": [0.0028, 0.028, 0.28, 2.8]}}, "fermi_level_below_the_valence_band_top_eV": {"300 K": [-0.19, -0.13, -0.07, 0.0], "600 K": [-0.43, -0.31, -0.19, -0.07], "900 K": [-0.69, -0.52, -0.34, -0.16]}, "conductivity_mass_in_electron_masses": {"300 K": [7.1, 7.1, 7.1, 7.4], "600 K": [10, 10, 10, 10], "900 K": [13, 13, 13, 13]}, "seebeck_mass_in_electron_masses": {"300 K": [13, 13, 13, 13], "600 K": [11, 11, 11, 11], "900 K": [9.8, 9.8, 9.8, 9.7]}, "highest_power_factor_over_relaxation_time_1e10_W_per_m_K2_s": {"300 K": 21, "600 K": 24, "900 K": 25}, "doping_at_that_power_factor_per_cm3": {"300 K": 1e+21, "600 K": 1e+21, "900 K": 1e+21}, "seebeck_coefficient_at_that_power_factor_microvolt_per_K": {"300 K": 237, "600 K": 296, "900 K": 336}, "gap_of_these_bands_eV": 2.81}, "structure": {"cell": {"a": 5.571, "c": 5.369}, "sites": [["Sr", "1a", 0, 0, 0], ["Bi", "2d", "1/3", "2/3", 0.5], ["O", "6k", 0.3706, 0, 0.2831]], "relaxed_in": "r²SCAN", "starting_structure": "a measured one from the Crystallography Open Database"}, "ground_state": {"method": "r²SCAN", "program": "dft", "energy_above_hull_meV_per_atom": 21, "magnetic_order": "none"}, "notes_on_the_results": {"notes": ["The holes are so heavy that they may hop rather than move in bands, which the calculation assumes.", "HSE06's levels were calculated at every k-point. A rough fit to them, from r²SCAN's bands, served only to choose the first of those k-points.", "The bands have a gap of 2.81 eV, against a gap of 1.82 eV in r²SCAN with spin–orbit coupling.", "Within 0.3 eV of their top, the valence bands have maxima at a point near k = (0.33, 0.33, 0.22) (2 valleys), at a point near k = (0.14, 0.14, 0.07) (6 valleys, 0.06 eV lower), at a point near k = (0.43, −0.21, 0.01) (one valley, 0.16 eV lower), at a point near k = (0.67, −0.33, 0.22) (2 valleys, 0.21 eV lower) and further off at other points. Here k is in the reciprocal axes of the conventional cell. Valleys with a barrier of under 15 meV between them count as one. Where two bands cross, the interpolation can make the crossing look like a valley.", "The sums count the calculated bands' states within 1.2 eV of the band edges, with BoltzTraP2's limit on the Fermi function's argument (fd._FD_XMAX) set to 60. For the second set, our script finds the mean squared velocity at each energy in bins of 0.005 meV, on up to eight randomly shifted k-meshes.", "BoltzTraP2 interpolated the bands from 85 k-points that symmetry leaves distinct, and misses further points near the edges by about 3 meV. As a check, the sums were repeated with those further points in the interpolation, with other random shifts. That changes the given tables of Seebeck coefficients and conductivities by 2% or less, with a coefficient's size taken as at least 86 μV/K and at most 500.", "The highest power factor is sought among the dopings of 10¹⁷ to 10²¹ per cm³ that give the coefficient the carriers' own sign, and leave the Fermi level within 0.5 eV of the gap. At 300, 600 and 900 K it is still rising at one of those limits.", "The remaining notes are on the crystal's structure and ground state.", "Learned potentials relaxed some other structures of this formula and put them higher, and DFT didn't calculate them, so one may still be lower."]}, "run_times": {"this_property": ["r²SCAN+SOC single point with band energies, 3 runs (9 atoms, 80 k-points): from 9 s (bands at 16 k-points) to 11 s (bands at 44 k-points) on 16 vCPUs (AMD EPYC), summing to 30 s.", "r²SCAN+SOC single point with band energies, 2 runs (9 atoms, 80 k-points): 13 s (bands at 6 k-points) and 17 s (bands at 13 k-points) on 4 vCPUs (AMD EPYC).", "Gaussian-process model of a hybrid's correction to the bands, 4 runs: 2 s each on 4 vCPUs (AMD EPYC), summing to 8 s.", "HSE06+SOC single point with band energies, 5 runs (9 atoms, 4×4×4 k-mesh, light settings): from 69 s (bands at 18 k-points) to 17 min (bands at 113 k-points) on 16 vCPUs, summing to 23 min.", "BoltzTraP2, band interpolation and Boltzmann transport, 2 runs (9 atoms, 11 bands): 16 s (85 irreducible k-points) and 19 s (125 irreducible k-points) on 4 vCPUs (AMD EPYC).", "BoltzTraP2, band interpolation and search for valleys (9 atoms, 11 bands, 85 irreducible k-points): 4 s on 4 vCPUs (AMD EPYC).", "Together these used 6.5 vCPU-hours."]}}